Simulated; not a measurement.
{"formula": "ScSe5", "space_group": "Cmcm", "property": "plasma frequency and Fermi velocity", "method": {"name": "r²SCAN+rVV10", "program": "The DFT code and BoltzTraP2 26.3.1", "known_error": "In our tests on 28 metals, its plasma frequencies missed the measured ones by 13% in the median and were mostly too high, most of all in the magnets Fe and FeSn, at 1.7 and 2.6 times the measured."}, "notes": ["BoltzTraP2 interpolated the bands from 16806 irreducible k-points. The sums over the Fermi surface are at 300 K, without spin–orbit coupling. The plasma frequency is Drude's, unscreened. All electrons are taken to have one mean free path λ, which isn't calculated. Correlations that make electrons heavier are left out."], "structure": {"cell": {"a": 3.52, "b": 14.296, "c": 12.259}, "sites": [["Sc", "4c", 0, 0.1765, 0.25], ["Se", "4c", 0, 0.82, 0.25], ["Se", "8f", 0, 0.2835, 0.0632], ["Se", "8f", 0, 0.449, 0.6554]], "relaxed_in": "r²SCAN+rVV10", "starting_structure": "a calculated one from the Alexandria database"}, "values": {"plasma_frequency_eV": 3.86, "rms_fermi_velocity_1e5_m_per_s": 8.12, "resistivity_times_mean_free_path_1e-16_ohm_m2": 27.7, "lowest_plasma_frequency_eV": 0.29, "highest_plasma_frequency_eV": 5.46, "resistivity_times_mean_free_path_along_best_axis_1e-16_ohm_m2": 13.8, "resistivity_times_mean_free_path_along_worst_axis_1e-16_ohm_m2": null}, "ground_state": {"method": "r²SCAN+rVV10", "program": "dft", "energy_above_hull_meV_per_atom": 128, "magnetic_order": "none"}, "notes_on_the_results": {"notes": ["The plasma frequency is 5.46 eV along a, 3.85 along c and 0.29 along b, with a root mean square of 3.86.", "The resistivity times λ is 13.8 × 10⁻¹⁶ Ω m² along a, 28.1 along c and 3500 along b, with a harmonic mean of 27.7. A product of over 999 isn't given as a value, since it is only rough, and the k-mesh's noise can make it far too low."]}, "run_times": {"this_property": ["r²SCAN+rVV10 single point with band energies, 27 runs (12 atoms, 180 k-points): from 11 s (bands at 54 k-points) to 76 s (bands at 1,528 k-points) on 16 vCPUs (AMD EPYC), summing to 22 min.", "BoltzTraP2, band interpolation and Boltzmann transport, 5 runs (12 atoms, 6 bands): from 2 s (54 irreducible k-points) to 28 s (2,255 irreducible k-points) on 4 vCPUs, summing to 46 s.", "BoltzTraP2, band interpolation and Boltzmann transport, 2 runs (12 atoms, 6 bands): 2.3 min (5,928 irreducible k-points) and 21 min (16,806 irreducible k-points) on 32 vCPUs.", "Together these used 18 vCPU-hours."]}}